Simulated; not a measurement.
{"formula": "FeNi2Pt6", "space_group": "P4_2/mnm", "property": "orbital make-up of the electronic states", "method": {"name": "r²SCAN, with Löwdin's projections of the states", "program": "our DFT code", "known_error": "In our tests on 61 crystals, our DFT code and VASP agreed within 0.05 eV on a centre and 1 point on a share nine times in ten, but another choice of orbitals often changes a share by 10 to 60% of itself, and typically moves a centre by 0.1 eV, or by 0.3 for an early metal's d and 0.7 for a metal's p."}, "notes": ["Our DFT code projects the states on free atoms' orbitals, made orthogonal by Löwdin's method, and our own script averages over energy, so counts and shares are approximate.", "A shell's centre is the mean energy of the middle 80% of its filled states, over all its element's atoms, and its marks are the means around their 10% and 90% points. Its count includes its share of the bonds, so a formally empty shell has one too.", "Energies are from the Fermi level, and states are counted down to −12 eV. A shell may have gaps between its marks, so its centre is a mean and needn't be a level. Weight in a distant band can pull a mark far out, and the centre too.", "Densities of states are of both spins, and are converged to about 5%, except beside narrow peaks and in dips. Those at the Fermi level are averaged over about 0.1 eV, so beside a steep edge they take in its tail.", "The rest of the states lies in shells that aren't named, such as most elements' outer s, or in no orbital, as between the atoms. Most metals' empty p shells aren't projected on, so their neighbours' counts and shares take in part of that weight.", "These states are calculated without spin–orbit coupling, which would split Pt 5d.", "The remaining notes are on the crystal's structure and ground state.", "r²SCAN puts the magnetic metals Cr, Fe and Co too low in energy beside many of their compounds, so one that has been made can seem unstable, most of all where that element is among its competing phases.", "r²SCAN can give a metal moments that are too large, or that the real one lacks, and can choose the wrong order."], "caution": "The crystal's structure or ground state is in some doubt; see the notes after the results.", "structure": {"cell": {"a": 8.076, "c": 3.877}, "sites": [["Fe", "2a", 0, 0, 0], ["Ni", "4f", 0.3292, 0.3292, 0], ["Pt", "4g", 0.3471, 0.6529, 0], ["Pt", "8i", 0.0046, 0.6754, 0]], "relaxed_in": "r²SCAN", "starting_structure": "a calculated one from the Alexandria database"}, "values": {"filled_shells": {"Fe 3d": {"electrons_per_atom": 6.4, "centre_eV": -4.06, "lower_mark_eV": -6.1, "upper_mark_eV": -1.4}, "Ni 3d": {"electrons_per_atom": 8.7, "centre_eV": -2.08, "lower_mark_eV": -4.3, "upper_mark_eV": -0.7}, "Pt 5d": {"electrons_per_atom": 9.0, "centre_eV": -3.61, "lower_mark_eV": -6.1, "upper_mark_eV": -1.0}}, "states_at_the_fermi_level_per_eV_per_atom": 0.6, "mean_states_per_eV_per_atom_in_ranges_from_the_fermi_level": {"−1.5 to 0 eV": 1.32, "−0.3 to 0 eV": 0.62, "0 to 0.3 eV": 0.64, "0 to 1.5 eV": 0.73}, "shares_at_the_fermi_level_percent": {"Pt 5d": 55, "Ni 3d": 30, "Fe 3d": 4, "the rest": 12}, "states_at_the_fermi_level_per_eV_per_atom_of_its_element": {"Fe 3d": 0.2, "Ni 3d": 0.81, "Pt 5d": 0.49}}, "ground_state": {"method": "r²SCAN", "program": "our DFT code", "energy_above_hull_meV_per_atom": 12, "magnetic_order": "ferromagnetic"}, "notes_on_the_results": {"notes": ["Within 1.5 eV of the Fermi level the density of states, per eV and atom and averaged over about 0.1 eV, is highest (1.82) at −1.25 eV. Within 1.5 eV of the Fermi level it is lowest (0.35) at +1.45 eV.", "The remaining notes are on the crystal's structure and ground state.", "The crystal lies 12 meV per atom above another structure of this formula, one built by analogy with a form of FeNi₂Pd₆, in space group Fmmm."]}, "run_times": {"this_property": ["Our DFT code, r²SCAN single point with density of states (18 atoms, 225 k-points, 1,088-point k-mesh for the density of states, spin-polarised): 3.0 min on 16 vCPUs (Intel Xeon)."]}}